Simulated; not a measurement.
{"step": "H in the O vacancy → the vacancy + H on a nearby anion, in a cell of charge +1", "site": "a vacancy of O", "place": "2.3 Å into the amorphous Al₂O₃ from interface 1, the upper (110) face of In₀.₅Ga₀.₅As under Al₂O₃", "stack": "Al₂O₃ on In₀.₅Ga₀.₅As(110)", "series": ["the step H in the O vacancy → the vacancy + H on a nearby anion, in a cell of charge +1, at the O vacancy of amorphous Al₂O₃ in a stack of Al₂O₃ on In₀.₅Ga₀.₅As(110), by its depth at interface 1, the upper (110) face of In₀.₅Ga₀.₅As under Al₂O₃"], "model": "The clean cell has 262 atoms and is 11.8 × 12.5 Å in the plane. It repeats 18 Å of In₀.₅Ga₀.₅As and 12 Å of amorphous Al₂O₃, with no vacuum. The cell is a periodic stack of 18 Å of In₀.₅Ga₀.₅As(110), at its own r²SCAN lattice in the plane, and 12 Å of amorphous Al₂O₃, of about 3.2 g/cm³. The alloy is ordered, with In and Ga in alternate (110) planes, and Ga in the outer ones. The channel's two faces have 8 Ga–O, 4 As–Al, 2 Ga–H and 2 As–H bonds. The film has just enough oxygen to close every shell. The learned potentials NEP89 and PET-MAD melted the film and cooled it over about 110 ps, with restraints that kept the faces' chosen bonds, the layers and a small dipole, and kept it from crystallising. It was chosen from several such quenches for a clean gap and a weak field in the channel, in r²SCAN. r²SCAN made and undid 12 defects in it, to let it settle, and relaxed its atoms and its period. A real interface has many local structures, and this is only one model. Its faces' As was allowed to bond to the film's metal but not to O, which sets a large dipole. Six As and two Ga atoms there are threefold. In HSE06 the film's bands, and probably its defects' levels with them, lie 1.5 eV lower against the channel than on a cation-terminated (001) face, and the barrier for electrons is 1.2 eV in place of 2.8. Measured barriers are nearer the latter.", "method": "Plane-wave PAW DFT in our DFT code, with waves that fade out about a cutoff of 510 eV and end at 561, the one k-point (¼, ¼, ¼) and 0.01 eV of Gaussian smearing. A model of springs sketched routes for this step, with its possible partners and the sides from which they meet. A learned potential followed those, and proposed 4 routes. The meta-GGA r²SCAN took a single point at each one's top, and relaxed the ends of the lowest 2, with all atoms free in a fixed lattice. It ran a climbing-image nudged elastic band of five inner images on 2 of them, and the one with about the lowest top is given, with a preference for the named bonds and for low ends. The screened hybrid HSE06 then relaxed that route's ends and band again. The values in the double range-separated hybrid HISS are single points on HSE06's structures. A charge's periodic images are removed by this study's own solution of Komsa and Pasquarello's model for layered dielectrics. A band edge is the bulk's in the same functional, lined up by the potential in its layer. Every functional's start, top and end were solved with a search for lower electronic states. This is one step at one site of one model, and another mechanism can be lower. The energies have no vibrations, tunnelling or temperature.", "known_errors": "Against 10 measured activation energies of H₂'s reaction with dangling bonds and of the H's loss, with zero-point terms, HSE06 was 0.35 eV off on average (16% of their size). That missed our marks, but beat predicting no change between like cases. The others' mean misses were: HISS 0.36 eV (17%), r²SCAN 0.39 eV (18%). At the Si and Ge of a channel, its barriers counted from H₂ in the gas were on average 0.33 eV too low (21%), and its energies to free an H atom 0.48 eV too high (18%). Some of the measured barriers count from H₂ dissolved in the oxide, which could move that first error by 0.1 eV (6%) either way. Those are all in Si, SiGe, SiC or SiO₂, and no other material's, passivant's or step's energy was checked. In 162 cases drawn at random, a wider search from another seed found a top over 0.1 eV lower in r²SCAN for 11, by up to 1.05 eV (65% of its barrier). In 124 cases, VASP's r²SCAN barrier on the same structures differed by 0.01 eV on average (0.9%).", "notes": ["The two paths differ in whether Al147–H263 changes, so some of the functionals' spread may come from that."], "conventions": "The reaction energy is the end's less the start's. Each is this route's own local minimum, with the reactants or the products side by side, and their lowest form can lie well under it. Atoms keep their numbers in the clean stack, but for added ones and the site's own H, which follow those, and z runs across the layers. Each near atom is given in one periodic image, so a bond may cross the cell's edge. An IAO charge is an atom's charge in our DFT code's intrinsic atomic orbitals. This thin cell's gap is wider than the bulk's, so it can hold a carrier on atoms that it would leave in a thick layer.", "bonds_in_HSE06": {"broken": ["Ga98–O109", "H110–Al153", "Al142–H263"], "formed": ["O109–H263", "Al142–Al153"]}, "barrier_eV": {"HSE06": 2.1, "HISS": 2.32, "r²SCAN": 2.2}, "reverse_barrier_eV": {"HSE06": 1.0, "HISS": 1.18, "r²SCAN": 0.93}, "reaction_energy_eV": {"HSE06": 1.1, "HISS": 1.14, "r²SCAN": 1.27}, "agreement_of_the_functionals": {"spread_of_the_barrier": "0.22 eV, or 10% of HSE06's barrier", "all_give_the_reaction_energy_one_sign": true}, "paths": {"HSE06": {"distance_along_it_angstrom": [0.0, 1.14, 2.24, 3.47, 4.51, 5.52, 6.71], "uncorrected_energy_eV": [0.0, 0.09, 2.12, 1.94, 1.88, 1.55, 1.1], "lengths_angstrom": {"Ga98–O109": [2.25, 2.98, 3.04, 3.1, 3.31, 3.23, 3.16], "O109–H263": [2.77, 2.55, 1.22, 0.98, 0.97, 0.97, 0.97], "H110–Al153": [1.78, 1.79, 1.76, 1.77, 1.82, 2.3, 3.18], "Al142–Al153": [3.67, 3.63, 3.66, 3.58, 3.43, 3.02, 2.69], "Al142–H263": [1.67, 1.67, 1.96, 2.92, 3.69, 4.11, 4.09], "Al153–H263": [2.94, 2.83, 2.24, 2.21, 2.21, 2.41, 2.58]}}, "r²SCAN": {"distance_along_it_angstrom": [0.0, 0.98, 2.24, 3.39, 4.46, 5.61, 6.67], "uncorrected_energy_eV": [0.0, 0.04, 2.22, 2.16, 2.07, 1.62, 1.27], "lengths_angstrom": {"Ga98–O109": [2.28, 2.94, 3.02, 3.09, 3.29, 3.21, 3.16], "O109–H263": [2.78, 2.66, 1.19, 0.98, 0.98, 0.97, 0.97], "H110–Al153": [1.78, 1.8, 1.76, 1.77, 1.83, 2.42, 3.18], "Al142–Al153": [3.67, 3.64, 3.66, 3.58, 3.42, 2.92, 2.68], "Al142–H263": [1.67, 1.67, 2.0, 2.92, 3.72, 4.14, 4.11], "Al147–H263": [1.93, 1.93, 2.73, 3.33, 4.29, 5.22, 5.62], "Al153–H263": [2.95, 2.88, 2.22, 2.21, 2.22, 2.47, 2.58]}}}, "hydrogen's_vibrations_in_r²SCAN": {"moving_atoms_with_all_others_held": ["H110", "H263"], "harmonic_modes_per_cm": {"start": [642, 742, 994, 1136, 1450, 1605], "top": ["785i", 652, 1051, 1167, 1331, 1385], "end": [470, 585, 671, 882, 1762, 3583]}, "zero_point_energy_to_add_eV": {"barrier": {"H": -0.061, "D": -0.043}, "reverse_barrier": {"H": -0.147, "D": -0.104}, "reaction_energy": {"H": 0.086, "D": 0.061}}}, "rates": {"about": "Estimates as (kT/h) exp(−barrier/kT), with any zero-point term above, and with no entropy or tunnelling. They are for atoms that already lie as at that end, so the supply of a reactant isn't in them. A barrier under 0.15 eV has none, nor has a path with no top between its ends, or an end that is held or that lies over a dip. The isotope ratio is from the harmonic partition functions of the modes above. An error of 0.1 eV is a factor of 18 at 125 °C, and of 6 at 400 °C.", "forward at 125 °C": {"log10_per_second": {"HSE06": -12.9, "HISS": -15.7, "r²SCAN": -14.2}, "spread_in_decades": 2.8, "rate_over_that_with_D_for_every_moving_H": 1.8}, "forward at 400 °C": {"log10_per_second": {"HSE06": -2.1, "HISS": -3.8, "r²SCAN": -2.9}, "spread_in_decades": 1.7, "rate_over_that_with_D_for_every_moving_H": 1.6}, "reverse at 125 °C": {"log10_per_second": {"HSE06": 2.1, "HISS": -0.2, "r²SCAN": 3.0}, "spread_in_decades": 3.2, "rate_over_that_with_D_for_every_moving_H": 4.4}, "reverse at 400 °C": {"log10_per_second": {"HSE06": 6.8, "HISS": 5.4, "r²SCAN": 7.3}, "spread_in_decades": 1.9, "rate_over_that_with_D_for_every_moving_H": 2.6}}, "electrons_in_HSE06": {"gap of In₀.₅Ga₀.₅As, eV": 0.52, "start": {"iao_charges": {"H263": -0.24, "Al142": 1.21, "Al153": 1.09, "Al147": 1.28, "O109": -0.86}}, "top": {"iao_charges": {"H263": 0.21, "Al142": 0.89, "Al153": 1.07, "Al147": 1.1, "O109": -0.83}}, "end": {"iao_charges": {"H263": 0.41, "Al142": 0.87, "Al153": 0.77, "Al147": 1.29, "O109": -0.77}}}, "ends_in_HSE06": {"start": [{"atom": "H263", "bonds_angstrom": {"Al142": 1.666}}, {"atom": "Al142", "bonds_angstrom": {"H263": 1.666, "O129": 1.732, "O190": 1.742, "O157": 1.781}, "bond_angles_degrees": [103.2, 104.2, 106.8, 110.1, 113.7, 117.3]}, {"atom": "Al153", "bonds_angstrom": {"H110": 1.776, "O109": 1.818, "O244": 1.884, "O231": 1.962, "As99": 2.462}}, {"atom": "Al147", "bonds_angstrom": {"O193": 1.704, "O113": 1.831, "O176": 1.886, "O138": 1.888}, "bond_angles_degrees": [81.3, 86.8, 90.0, 96.6, 159.2, 162.4]}, {"atom": "O109", "bonds_angstrom": {"Al240": 1.779, "Al153": 1.818, "Ga98": 2.25}, "bond_angles_degrees": [100.1, 113.1, 144.7]}], "end": [{"atom": "H263", "bonds_angstrom": {"O109": 0.965}}, {"atom": "Al142", "bonds_angstrom": {"O129": 1.78, "O190": 1.799, "O157": 1.817, "Al153": 2.685}, "bond_angles_degrees": [96.9, 97.1, 99.3, 103.0, 114.7, 145.8]}, {"atom": "Al153", "bonds_angstrom": {"O244": 1.926, "O231": 1.931, "O109": 2.023, "As99": 2.496, "Al142": 2.685}}, {"atom": "Al147", "bonds_angstrom": {"O193": 1.703, "O113": 1.814, "O176": 1.857, "O138": 1.898}, "bond_angles_degrees": [81.9, 87.4, 91.7, 96.5, 163.9, 166.4]}, {"atom": "O109", "bonds_angstrom": {"H263": 0.965, "Al240": 1.803, "Al153": 2.023}, "bond_angles_degrees": [114.8, 121.3, 123.6]}]}, "near_atoms_in_HSE06_angstrom": {"start": {"H263": [-0.99, 0.08, 0.55], "O109": [1.38, -0.23, -0.87], "Al142": [-0.14, 0.26, 1.97], "Al153": [0.64, -1.89, -0.9], "Al240": [2.06, 1.04, 0.17], "O129": [1.56, 0.54, 1.86], "O215": [0.82, 2.48, 0.41], "Al147": [-2.87, 0.36, 0.18], "O231": [-0.92, -2.82, -0.16], "As99": [-0.68, -1.47, -2.93], "O190": [-0.84, 1.68, 2.71], "O244": [1.41, -2.9, 0.5], "O157": [-0.58, -1.04, 3.11], "O193": [-3.26, -1.1, -0.62], "Ga98": [0.67, 0.55, -2.86], "O113": [-3.16, 1.28, -1.38], "O138": [-3.16, -0.27, 1.94], "O176": [-2.99, 2.09, 0.9], "H110": [1.69, -2.97, -1.84], "O185": [3.02, 2.44, -0.67], "O246": [3.97, 0.7, 0.62], "Al172": [0.01, -3.95, 0.79], "Al125": [4.39, -0.92, 0.98], "Ga100": [0.83, -3.47, -3.27], "O217": [4.39, -2.49, 0.3]}, "top, those over 0.1 Å from the start": {"H263": [0.0, 0.0, 0.0], "O109": [1.09, -0.27, -0.48], "Al153": [0.57, -1.99, -0.87], "Al240": [2.03, 1.07, 0.33], "O129": [1.51, 0.63, 2.01], "Al147": [-2.63, 0.33, 0.21], "O231": [-0.97, -2.91, -0.22], "As99": [-0.53, -1.34, -2.98], "O244": [1.35, -3.04, 0.48], "Ga98": [0.61, 0.8, -3.29], "O113": [-2.96, 1.3, -1.35], "H110": [1.76, -2.85, -1.85], "Al172": [-0.07, -4.06, 0.76], "Ga100": [0.94, -3.36, -3.33]}, "end, those over 0.1 Å from the start": {"H263": [2.34, -0.61, -1.34], "O109": [1.8, -0.36, -0.58], "Al142": [-0.08, 0.07, 1.89], "Al153": [0.16, -1.49, -0.28], "Al240": [2.17, 1.13, 0.37], "O129": [1.59, 0.67, 2.0], "Al147": [-2.99, 0.35, 0.14], "O231": [-1.18, -2.87, -0.04], "As99": [-0.22, -1.38, -2.74], "O190": [-0.88, 1.52, 2.6], "O244": [1.22, -2.94, 0.44], "O157": [-0.56, -1.1, 3.19], "O193": [-3.34, -1.09, -0.69], "Ga98": [0.65, 0.84, -3.27], "O176": [-3.1, 2.04, 0.9], "H110": [2.31, -3.21, -1.87], "O185": [3.12, 2.43, -0.59], "O246": [4.05, 0.73, 0.79], "Al172": [-0.13, -4.06, 0.7], "Ga100": [1.26, -3.42, -3.06], "O217": [4.29, -2.48, 0.31]}}, "other_routes_in_r²SCAN": ["Its top lies 0.43 eV over the given one's."], "run_times": ["r²SCAN relaxation in our DFT code (262 atoms): 150 s on 16 vCPUs (AMD EPYC).", "r²SCAN single point with a search for lower states in our DFT code, 4 runs (262 atoms): 126 to 403 s each on 32 vCPUs (AMD EPYC, Intel Xeon).", "sketches of the reaction's routes from a model of springs: 5 s on 2 vCPUs (AMD EPYC).", "searches for saddles and their ends with a learned potential, and not DFT (262 atoms): 47 s on one shared H100.", "r²SCAN single point in our DFT code, 4 runs (262 atoms): 66 to 128 s each on 16 vCPUs (AMD EPYC, Intel Xeon).", "r²SCAN relaxation of a reaction's end in our DFT code, 4 runs (262 atoms): 201 to 359 s each on 16 vCPUs (AMD EPYC, Intel Xeon).", "r²SCAN elastic band in our DFT code, 2 runs (262 atoms): 1,742 to 1,794 s each on 32 vCPUs (AMD EPYC, Intel Xeon).", "HSE06 relaxation in our DFT code (262 atoms): 30 s on one H200.", "HSE06 single point with a search for lower states in our DFT code (262 atoms): 59 s on one H200.", "HSE06 relaxation of a reaction's end in our DFT code, 2 runs (262 atoms): 225 to 301 s each on 32 vCPUs (AMD EPYC).", "HSE06 elastic band in our DFT code (262 atoms): 166 s on one H100.", "HSE06 single point with a search for lower states in our DFT code, 3 runs (262 atoms): 56 to 57 s each on one H100.", "HISS single point with a search for lower states in our DFT code, 4 runs (262 atoms): 72 to 85 s each on one H100.", "r²SCAN displacements of hydrogen in our DFT code, 3 runs (262 atoms): 520 to 1,135 s each on 16 vCPUs (AMD EPYC)."]}